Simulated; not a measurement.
{"material": "amorphous Hf₀.₆P₀.₄O₂.₂ on Si", "family": "amorphous insulators on silicon, germanium and other cubic channels", "design": {"channel": "Si", "host": "Hf", "guest": "P", "share": 0.4, "nitrogen": 0}, "what": "one cell of amorphous Hf₀.₆P₀.₄O₂.₂", "formula": "Hf18O66P12", "method": "Quenched from the melt with the learned potential PET-MAD, which also gave the vibrations, and relaxed with its cell in r²SCAN (our DFT code). The gap with vibrations is from one snapshot, so its difference from the gap at rest is noisy. A gap is at Γ. It passes over one filled level for every 20 anions, and up to as many empty ones that are spread over fewer than ten atoms. The optical permittivity is from r²SCAN in VASP.", "check_against_measurements": {"summary": "This method failed its check, against internal photoemission from one group on 12 channels and photoemission from seven groups on silicon. Between channels, a change in the insulator's conduction edge over the channel's valence edge was 0.68 eV off (root mean square), where 0.5 was allowed and predicting no change gives 0.70. A change of insulator was 0.69 eV off for electrons, against 0.64, and 0.87 for holes, against 0.92. Without silica, both were about twice as far off as predicting no change. Against internal photoemission, the conduction edges of insulators other than silica lay 0.5 eV too low on silicon, on average, and 0.5 eV too high on germanium. Barriers for holes were 0.7 eV too high on average, and Al₂O₃'s and HfO₂'s on silicon 0.9 to 2.3 eV too high. Nine of the alloy channels weren't compared, SiGe among them. The channel's gap, which the barrier for electrons subtracts, is unchecked, as are the density, the permittivity and the bonds.", "properties": {}}, "caveats": ["By our own rule, a cell is partly crystallised if its cations' strongest Bragg peak is over half a perfect crystal's. Glassy ones have 0.15 to 0.4 of it, and some lie between.", "The hybrid's gaps of these glasses can miss those of real films by about 2 eV either way. Silica's is 9.9 eV against a measured 8.9 (Afanas'ev and Stesmans, 2000)."], "quench_ps": 13.8, "partly_crystallised": false, "density_g_cm3": 5.361, "optical_permittivity_zz": 2.967, "gap_ev": {"r2scan": 5.144, "hse06": 6.275, "dielectric_dependent_pbe0": 7.887, "dielectric_dependent_pbe0_with_vibrations": 7.522}, "cations": {"Hf": {"anions_around": 6.167, "median_bond_angstrom": 2.104}, "P": {"anions_around": 4.0, "median_bond_angstrom": 1.533}}, "largest_force_left_ev_angstrom": 0.046, "structure_from_learned_potential": {"lattice_angstrom": [[11.294, 0.0, 0.0], [0.0, 11.294, 0.0], [0.0, 0.0, 11.294]], "sites_fractional": [["P", 0.3831, 0.617, 0.8267], ["Hf", 0.0449, 0.9951, 0.5205], ["O", 0.3387, 0.0997, 0.2544], ["Hf", 0.2792, 0.4036, 0.3063], ["O", 0.0186, 0.3142, 0.6872], ["O", 0.3499, 0.1675, 0.7768], ["O", 0.0263, 0.5468, 0.7843], ["Hf", 0.8386, 0.194, 0.443], ["O", 0.2304, 0.235, 0.3853], ["O", 0.0238, 0.2516, 0.9517], ["O", 0.6286, 0.9546, 0.5685], ["O", 0.9228, 0.7202, 0.6991], ["Hf", 0.0986, 0.289, 0.5323], ["O", 0.1355, 0.6828, 0.6432], ["O", 0.3925, 0.7353, 0.2311], ["O", 0.2771, 0.6189, 0.9186], ["O", 0.352, 0.628, 0.697], ["O", 0.641, 0.4197, 0.5267], ["O", 0.4223, 0.4833, 0.841], ["O", 0.541, 0.1804, 0.9634], ["Hf", 0.2757, 0.0313, 0.6751], ["O", 0.9967, 0.6818, 0.3412], ["P", 0.2165, 0.1173, 0.3121], ["O", 0.0384, 0.6579, 0.091], ["P", 0.7345, 0.6655, 0.4002], ["O", 0.705, 0.3046, 0.3182], ["P", 0.9301, 0.7956, 0.3146], ["O", 0.8648, 0.0576, 0.5658], ["O", 0.4362, 0.7412, 0.4539], ["O", 0.2052, 0.8996, 0.5728], ["Hf", 0.2934, 0.7495, 0.5717], ["P", 0.3714, 0.6804, 0.3519], ["P", 0.0848, 0.5392, 0.1253], ["P", 0.6374, 0.3271, 0.6266], ["O", 0.319, 0.1344, 0.0202], ["O", 0.6834, 0.3602, 0.7491], ["O", 0.4328, 0.8519, 0.6505], ["P", 0.5565, 0.4767, 0.0625], ["O", 0.45, 0.3344, 0.2996], ["O", 0.7604, 0.1463, 0.8287], ["O", 0.4631, 0.7129, 0.8749], ["Hf", 0.7418, 0.0402, 0.6913], ["Hf", 0.361, 0.3336, 0.7324], ["P", 0.712, 0.2078, 0.2174], ["O", 0.2944, 0.9546, 0.8291], ["O", 0.0099, 0.1524, 0.4362], ["O", 0.6222, 0.4769, 0.1785], ["Hf", 0.0614, 0.8385, 0.046], ["O", 0.1396, 0.4357, 0.4137], ["O", 0.073, 0.0077, 0.0108], ["O", 0.2681, 0.3235, 0.1445], ["O", 0.7937, 0.7594, 0.3049], ["O", 0.4255, 0.053, 0.5756], ["P", 0.0204, 0.6224, 0.6723], ["P", 0.5098, 0.961, 0.6306], ["O", 0.9627, 0.8538, 0.1975], ["O", 0.0167, 0.9227, 0.6948], ["O", 0.122, 0.1425, 0.216], ["O", 0.1065, 0.4663, 0.0114], ["O", 0.9737, 0.5548, 0.5671], ["O", 0.59, 0.1496, 0.2051], ["Hf", 0.0633, 0.3757, 0.8382], ["O", 0.4628, 0.5771, 0.0609], ["Hf", 0.6829, 0.2674, 0.9208], ["Hf", 0.5872, 0.4525, 0.3527], ["O", 0.1426, 0.1252, 0.6132], ["O", 0.2189, 0.5415, 0.1725], ["O", 0.463, 0.3719, 0.0571], ["O", 0.9223, 0.348, 0.4585], ["O", 0.6097, 0.6348, 0.3552], ["O", 0.0085, 0.4722, 0.2128], ["O", 0.8113, 0.8951, 0.769], ["O", 0.9815, 0.8124, 0.8878], ["O", 0.2299, 0.8156, 0.0585], ["O", 0.7942, 0.542, 0.3698], ["Hf", 0.4309, 0.2104, 0.1469], ["Hf", 0.9723, 0.5086, 0.3928], ["Hf", 0.2989, 0.4575, 0.0097], ["O", 0.951, 0.8826, 0.415], ["O", 0.8034, 0.1252, 0.2758], ["O", 0.2493, 0.3553, 0.6112], ["O", 0.7493, 0.2536, 0.0947], ["O", 0.5066, 0.2947, 0.6399], ["O", 0.5514, 0.0092, 0.7577], ["O", 0.6418, 0.4542, 0.9623], ["Hf", 0.1397, 0.1575, 0.0417], ["Hf", 0.4268, 0.0396, 0.9057], ["O", 0.4668, 0.9142, 0.0222], ["Hf", 0.3912, 0.7636, 0.0487], ["O", 0.7062, 0.2146, 0.5813], ["P", 0.9359, 0.8432, 0.7648], ["O", 0.2436, 0.6832, 0.4027], ["O", 0.4033, 0.5419, 0.3459], ["O", 0.7511, 0.7107, 0.5199], ["O", 0.2379, 0.3575, 0.8733], ["O", 0.1811, 0.0122, 0.385]]}, "structure_after_r2scan": {"lattice_angstrom": [[11.303, -0.159, 0.068], [-0.159, 11.611, 0.22], [0.068, 0.22, 10.959]], "sites_fractional": [["P", 0.3846, 0.6217, 0.8168], ["Hf", 0.0365, 0.997, 0.522], ["O", 0.3381, 0.1027, 0.2561], ["Hf", 0.2855, 0.4025, 0.3146], ["O", 0.0514, 0.3308, 0.6865], ["O", 0.3451, 0.1692, 0.7711], ["O", 0.0193, 0.5529, 0.7971], ["Hf", 0.8371, 0.1959, 0.4438], ["O", 0.2257, 0.2326, 0.3788], ["O", 0.0218, 0.2482, 0.9469], ["O", 0.6263, 0.9632, 0.5609], ["O", 0.9121, 0.7196, 0.7037], ["Hf", 0.1053, 0.2824, 0.5276], ["O", 0.125, 0.691, 0.6444], ["O", 0.3995, 0.7248, 0.2234], ["O", 0.2817, 0.6206, 0.9173], ["O", 0.3444, 0.6402, 0.6869], ["O", 0.6174, 0.4062, 0.5381], ["O", 0.4218, 0.4928, 0.8269], ["O", 0.5335, 0.1767, 0.9716], ["Hf", 0.276, 0.034, 0.6668], ["O", 0.997, 0.6773, 0.3531], ["P", 0.2131, 0.1196, 0.3057], ["O", 0.0476, 0.6521, 0.09], ["P", 0.732, 0.6556, 0.4086], ["O", 0.7096, 0.3098, 0.3172], ["P", 0.9324, 0.7877, 0.3253], ["O", 0.8595, 0.0595, 0.5697], ["O", 0.4358, 0.742, 0.4513], ["O", 0.1968, 0.9052, 0.5716], ["Hf", 0.2833, 0.7596, 0.5638], ["P", 0.3738, 0.6761, 0.3518], ["P", 0.0899, 0.536, 0.1293], ["P", 0.6578, 0.3263, 0.6433], ["O", 0.3138, 0.1334, 0.0199], ["O", 0.746, 0.3664, 0.7367], ["O", 0.4203, 0.8693, 0.6377], ["P", 0.5628, 0.4774, 0.0496], ["O", 0.455, 0.3396, 0.3023], ["O", 0.7465, 0.1428, 0.833], ["O", 0.467, 0.7158, 0.8608], ["Hf", 0.7345, 0.0359, 0.6989], ["Hf", 0.3659, 0.3312, 0.7294], ["P", 0.709, 0.2162, 0.2157], ["O", 0.2901, 0.9591, 0.8274], ["O", 0.0062, 0.1551, 0.4333], ["O", 0.6264, 0.4769, 0.1698], ["Hf", 0.0638, 0.8294, 0.0468], ["O", 0.1381, 0.4337, 0.4175], ["O", 0.0693, 0.9957, 0.0031], ["O", 0.2799, 0.3303, 0.1473], ["O", 0.7966, 0.7504, 0.3124], ["O", 0.4291, 0.068, 0.5636], ["P", 0.0109, 0.6272, 0.6799], ["P", 0.5056, 0.9727, 0.6198], ["O", 0.9696, 0.8459, 0.2033], ["O", 0.0059, 0.9193, 0.6989], ["O", 0.1237, 0.1451, 0.2034], ["O", 0.1116, 0.4631, 0.0161], ["O", 0.9654, 0.5568, 0.5768], ["O", 0.5859, 0.1595, 0.2138], ["Hf", 0.0635, 0.3847, 0.8466], ["O", 0.4684, 0.5722, 0.0506], ["Hf", 0.6722, 0.271, 0.9083], ["Hf", 0.5909, 0.4487, 0.3513], ["O", 0.1361, 0.121, 0.6166], ["O", 0.2225, 0.5375, 0.1774], ["O", 0.4703, 0.3721, 0.0434], ["O", 0.9222, 0.344, 0.47], ["O", 0.6102, 0.6265, 0.3559], ["O", 0.0059, 0.4731, 0.2189], ["O", 0.7991, 0.8887, 0.7735], ["O", 0.9656, 0.8053, 0.897], ["O", 0.2327, 0.8118, 0.0526], ["O", 0.7913, 0.536, 0.3813], ["Hf", 0.4309, 0.2142, 0.1414], ["Hf", 0.9709, 0.5045, 0.4038], ["Hf", 0.3057, 0.4584, 0.0083], ["O", 0.9497, 0.8732, 0.4257], ["O", 0.8011, 0.1354, 0.2717], ["O", 0.2841, 0.3396, 0.5809], ["O", 0.7407, 0.2633, 0.086], ["O", 0.5477, 0.2945, 0.7288], ["O", 0.5439, 0.0122, 0.7531], ["O", 0.6468, 0.4584, 0.9449], ["Hf", 0.1341, 0.1434, 0.025], ["Hf", 0.4221, 0.0409, 0.9076], ["O", 0.4656, 0.91, 0.0156], ["Hf", 0.3917, 0.7591, 0.0386], ["O", 0.7006, 0.213, 0.5847], ["P", 0.9227, 0.8379, 0.77], ["O", 0.2432, 0.6844, 0.3975], ["O", 0.4012, 0.542, 0.3558], ["O", 0.7413, 0.6956, 0.5324], ["O", 0.2411, 0.3629, 0.8671], ["O", 0.1697, 0.0162, 0.3809]]}, "run_times": ["r²SCAN and HSE06 on the channel's crystal in our DFT code (8 atoms): 26 s on 16 vCPUs (Intel Xeon).", "melt, quench and vibrations of the glass with PET-MAD, 6 runs (96 atoms): 1,953 to 2,842 s each on 4 vCPUs (AMD EPYC).", "r²SCAN relaxation of the glass in our DFT code, 6 runs (96 atoms): 174 to 412 s each on 16 vCPUs (AMD EPYC, Intel Xeon).", "levels of the glass in our DFT code, once with HSE06 and twice with dielectric-dependent PBE0, 6 runs (96 atoms): 383 to 641 s each on 16 vCPUs (AMD EPYC, Intel Xeon).", "melt and quench of the insulator on the channel with PET-MAD, 10 runs (216 atoms): 699 to 1,502 s each on 16 vCPUs (AMD EPYC, Intel Xeon).", "r²SCAN relaxation of the stack in our DFT code, 10 runs (216 atoms): 139 to 702 s each on 16 vCPUs (AMD EPYC, Intel Xeon)."]}